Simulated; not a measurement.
{"formula": "BaGaAlS4", "space_group": "P4/nbm", "property": "lattice thermal conductivity", "of": {"temperature_K": 300}, "method": {"name": "the phonons' Boltzmann equation with three-phonon, four-phonon and isotope scattering, and wave-like tunnelling between branches, on forces from r²SCAN+rVV10", "program": "The DFT code, phono3py 4.13 and FourPhonon 1.3, with our own scripts for the force constants", "known_error": "In our test of r²SCAN near 300 K on 44 crystals that are bonded in three dimensions, it lay typically 13% above single crystals' measured values and 50% above polycrystals', and one in ten was off by a factor of 2."}, "notes": ["The crystal is taken as perfectly ordered, and any mixing of its elements on one kind of site, as in a solid solution, would usually lower the conductivity, and greatly if their masses differ widely.", "The conductivity is a mean over directions, for the perfect lattice as it is at 0 K, whether or not that survives to this temperature.", "The force constants were fitted to the forces in 72 randomly displaced supercells, with Born charges found by perturbation theory with r²SCAN.", "The strongest bonds set the cubic forces' share, which says little of a loosely held atom.", "The carriers' medians are weighted by the heat that each mode carries, and that of the free path needn't be the product of the other two. These medians follow whichever modes still carry the heat, so more scattering can raise them.", "The carriers' speed along a direction is only its part that way, and the figures that name no direction are of the mean.", "Branches are counted from the lowest at each wavevector.", "The phonons' mesh has 539 wavevectors, and a listed mode's share of the heat is that of all its equivalent wavevectors together. The modes nearest Γ also stand for the longer waves that the mesh misses, so their shares, and those of the lowest frequencies, depend on the mesh.", "Tunnelling between branches is in the conductivity, and is left out of the shares of the heat and of the medians.", "Wavevectors q are in the reciprocal axes of the conventional cell.", "The remaining notes are on the crystal's structure and ground state.", "The gap in r²SCAN+rVV10 is typically 20 to 30% too narrow, by our tests."], "values": {"conductivity_W_per_m_K": 4.5, "conductivity_by_axis_W_per_m_K": {"a": 2.7, "b": 2.7, "c": 8.1}, "isotopically_pure_conductivity_W_per_m_K": 4.5, "conductivity_in_100_nm_grains_W_per_m_K": 3.0, "conductivity_by_axis_within_one_100_nm_grain_W_per_m_K": {"a": 1.7, "b": 1.7, "c": 5.7}, "frequency_below_which_heat_is_carried_in_100_nm_grains_cm-1": {"50%": 88, "90%": 208}, "percent_of_heat_by_the_lowest_three_branches_in_100_nm_grains": 33, "lattice_thermal_diffusivity_mm2_per_s": 3.1, "isochoric_heat_capacity_MJ_per_m3_K": 1.44, "heat_carriers": {"median_free_path_nm": 17, "median_speed_km_per_s": 2.4, "median_lifetime_ps": 8.3, "percent_of_heat_capacity_that_carries_half_the_heat": 2.4}, "heat_carriers_along_the_best_direction": {"median_speed_km_per_s": 2.9, "median_lifetime_ps": 4.6, "percent_of_heat_capacity_that_carries_half_the_heat": 2.2}, "heat_carriers_along_the_worst_direction": {"median_speed_km_per_s": 1.6, "median_lifetime_ps": 17, "percent_of_heat_capacity_that_carries_half_the_heat": 0.38}, "frequency_below_which_heat_is_carried_cm-1": {"50%": 54, "90%": 200}, "percent_of_heat_by_frequency_cm-1": {"0 to 25": 19, "25 to 50": 28, "50 to 75": 13, "75 to 100": 7, "100 to 125": 6, "125 to 150": 6, "150 to 175": 5, "175 to 200": 7, "200 to 225": 6, "over 225": 4}, "percent_of_heat_by_branch": {"1": 16, "2": 18, "3": 16, "4": 6, "5": 4, "6": 2, "7 to 42": 39}, "modes_that_carry_the_most_heat": [{"branch": 3, "at": "q = (0, 0, 1/11)", "equivalent_wavevectors": 2, "frequency_cm-1": 28, "speed_km_per_s": 5.2, "lifetime_ps": 110, "percent_of_heat": 4.5}, {"branch": 2, "at": "q = (1/7, 0, 0)", "equivalent_wavevectors": 4, "frequency_cm-1": 14, "speed_km_per_s": 2.3, "lifetime_ps": 200, "percent_of_heat": 4.2}, {"branch": 3, "at": "q = (1/7, 0, 1/11)", "equivalent_wavevectors": 8, "frequency_cm-1": 35, "speed_km_per_s": 4.2, "lifetime_ps": 27, "percent_of_heat": 3.0}, {"branch": 2, "at": "q = (1/7, 0, 1/11)", "equivalent_wavevectors": 8, "frequency_cm-1": 24, "speed_km_per_s": 2.8, "lifetime_ps": 51, "percent_of_heat": 2.5}, {"branch": 1, "at": "q = (1/7, 0, 1/11)", "equivalent_wavevectors": 8, "frequency_cm-1": 18, "speed_km_per_s": 2.2, "lifetime_ps": 83, "percent_of_heat": 2.5}, {"branch": 3, "at": "q = (1/7, 0, 0)", "equivalent_wavevectors": 4, "frequency_cm-1": 26, "speed_km_per_s": 4.2, "lifetime_ps": 34, "percent_of_heat": 2.3}, {"branch": 1, "at": "q = (1/7, 0, 0)", "equivalent_wavevectors": 4, "frequency_cm-1": 13, "speed_km_per_s": 2.0, "lifetime_ps": 140, "percent_of_heat": 2.3}, {"branch": 1, "at": "q = (0, 0, 1/11)", "equivalent_wavevectors": 2, "frequency_cm-1": 12, "speed_km_per_s": 2.3, "lifetime_ps": 270, "percent_of_heat": 2.2}], "heat_capacity_weighted_anharmonic_linewidth_percent_of_frequency": 1.7, "cubic_forces_at_classical_thermal_displacements_percent_of_harmonic": 17, "four_phonon_percent_of_heat_carrying_phonons_scattering": 7, "tunnelling_percent_of_conductivity": 3}, "structure": {"origin_choice": 2, "cell": {"a": 7.745, "c": 5.927}, "sites": [["Ba", "2a", 0.25, 0.25, 0], ["Ga", "2d", 0.75, 0.25, 0.5], ["Al", "2c", 0.75, 0.25, 0], ["S", "8m", 0.0925, 0.9075, 0.2464]], "relaxed_in": "r²SCAN+rVV10", "starting_structure": "a calculated one, made by putting other elements into a structure from the Materials Project or the Crystallography Open Database and relaxing it with the learned potential PET-OMat"}, "ground_state": {"method": "r²SCAN+rVV10", "program": "dft", "energy_above_hull_meV_per_atom": 12, "magnetic_order": "none"}, "notes_on_the_results": {"notes": ["The conductivity would be 8% higher without four-phonon scattering, and 1% lower in the relaxation-time approximation.", "Our own correction for the longest sound waves, which phono3py's mesh samples poorly, gives 11% of the conductivity.", "The grains' walls are taken to scatter every phonon. The conductivity in grains includes 0.13 W/(m K) of tunnelling, which was calculated again with the walls' scattering added to the modes' widths. The values by axis within one grain include tunnelling.", "By the fitted force constants, the lowest optical mode at Γ is 37 cm⁻¹, moving the atoms mostly along c, with 89% of its kinetic energy on Ba and 11% on S; and the lowest mode of the waves that double the cell, at X, is 39 cm⁻¹, with 48% of its kinetic energy on Ba, 28% on S and 17% on Ga. Under 40 cm⁻¹ the fit can be off by tens of cm⁻¹, and can hide a weak instability. A mode can be low because its atoms are heavy, so these shares needn't show which atom is held most loosely.", "A separate calculation of its harmonic spectrum, by frozen waves, found no imaginary mode at its own wavevectors."]}, "run_times": {"this_property": ["Drawing of randomly displaced supercells: 2 s on 4 vCPUs (Intel Xeon).", "r²SCAN+rVV10 single point, 76 runs: from 6 s (56 atoms, 4 k-points) to 47 s (70 atoms, 6 k-points) on 16 vCPUs, summing to 15 min.", "r²SCAN DFPT permittivity and Born charges with their ground state (14 atoms, 36 k-points, further k-points of its own for the field's response): 13 s on 16 vCPUs (AMD EPYC).", "phono3py and FourPhonon, phonon Boltzmann transport with three-phonon scattering and randomly sampled four-phonon processes, after a fit of force constants to given forces (14 atoms, 539 three-phonon q-points): 2.3 min on 16 vCPUs (AMD EPYC).", "Together these used 4.8 vCPU-hours."]}}